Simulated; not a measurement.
{"property": "core-level binding energies and their shifts (XPS)", "surface": "bare TiN(100)", "species": "CF2 (difluorocarbene), adsorbed whole. Its C is bonded to 1 N and 1 Ti of the surface; 2 of its F are each bonded to 1 Ti of the surface.", "structure_from": "r²SCAN+rVV10 in our DFT code relaxed it, after a search with a learned potential. It's the lowest structure found in which the adsorbate stays whole, and its reactions, which may lead lower, weren't searched for. In that functional it lies at -2.41 eV from the clean slab and the free adsorbate.", "series": ["Core levels after adsorption of CFx on bare TiN(100), changing the number of F", "Core levels after adsorption of CF2 on the bare (100) faces of cubic nitrides and carbides, changing the compound", "Core levels after adsorption of CF2 on the metals, nitrides and oxides that meet in selective deposition, changing the surface"], "slab": "The slab was cut from the bulk crystal, with 4 atomic layers. The lowest 2 are held at the bulk's places. Here its cell has 52 Ti, 52 N, C and 2 F in all, on 1.16 nm², which makes 0.86 of the added species per nm².", "definition": "A binding energy is the energy that takes one electron out of that atom's core shell, with the other electrons relaxed and the nuclei held, as in the main line of an X-ray photoelectron spectrum (XPS). It counts from the Fermi level. For a shift from a gas, the clean face's work function is added. A shift is this line less the other, so that a positive one is a higher binding energy. Its initial-state part is the change in the depth of the shell's Kohn–Sham level without a hole, and its final-state part is the rest, which is negative where the hole is better screened. Satellites, multiplets and vibrations are left out.", "method": "Plane-wave PAW DFT in VASP 6.6.1, in r²SCAN, RPBE and PBEsol, all on that one structure, with a cutoff of 450 eV, real-space projectors, Gaussian smearing of 0.15 eV, a Γ-centred 3×3 mesh, and the Coulomb kernel cut off across the vacuum. The PAW files are Ti_sv, N_GW, C and F. Each energy is the difference of two self-consistent total energies, with and without the hole (ΔSCF). The hole is spherical and has no spin, and the rest of the core is frozen. The runs have no spin. The electron goes to the Fermi level. Our own classical correction, for a charge and its mirror image with the calculated dipole, takes out the repulsion of the hole's periodic images. Charges are Bader's, from critic2, and count the hole's own. They're only a rough guide to a shift, since a hole makes its atom's basin swell, and the border between two atoms of one element moves easily. So a species' gain of Bader electrons overstates what the hole draws from the slab, most of all where its atom is bonded to the surface. A bond here is a distance within about 0.4 Å of the sum of two covalent radii.", "scale": "The calculation gives only differences, so each functional is made to match one measured line of each element, which no shift depends on: F 1s at 694.31 eV in HF gas (as given by Beach, 1985); C 1s at 290.84 eV in CH4 gas (as given by Wang and Chong, 2025); Ti 2p3/2 at 453.8 eV from the Fermi level in titanium (as given by the X-Ray Data Booklet); N 1s at 405.52 eV in NH3 gas (as given by Jana and Herbert, 2023).", "known_errors": "Our lab check was on faces of metals, clean and with atoms or small molecules. r²SCAN missed 19 measured shifts of the substrate's own top atoms by 0.07 eV on average, or 20% of their mean size (RPBE by 0.06 eV and PBEsol by 0.06 eV), and by 0.1 at most, and had the right sign in 15 of the 15 of 0.2 eV or more. It missed 34 binding energies by 0.20 eV on average, or 0.05% (RPBE by 0.26 eV and PBEsol by 0.27 eV), and by 0.7 at most. In a change of those from one species or surface to another it missed by 0.29 eV, or 23% of the changes' mean size. That met our own marks. It had no case like this one, with such a species on this sort of substrate, so these values' errors may be larger. The scale of Ti is set in a metallic crystal, and carries over to other materials less well. On such scales r²SCAN's binding energies of gases were off from measurements by -0.1 to +0.1 eV for Sn, -1.2 to -0.3 eV for Ti, -1.1 to -0.3 eV for Cr, +0.3 to +0.4 eV for Fe and +0.2 to +0.9 eV for Co (at most 0.3%), and no other element was tested. A distance between such a line and another element's has that error too, and shifts between like compounds should be surer. On the molecules by which we chose the PAW files, r²SCAN's shifts differed on average from those of all-electron PySCF, whose whole core relaxes, by 0.03 eV for F (3%; 8 molecules; 0.01 eV in the final-state part alone), 0.05 eV for C (1%; 10 molecules; 0.03 eV in the final-state part alone), 0.09 eV for Ti (3%; 3 molecules; 0.10 eV in the final-state part alone) and 0.04 eV for N (1%; 8 molecules; 0.02 eV in the final-state part alone). In tests on Al, Cu or Ru, a line moved by 0.02 eV on average and 0.07 at most with the holes twice as far apart, at the same coverage (6 holes, in PBEsol); by 0.01 eV on average and 0.02 at most with a finer k-mesh (6 holes, in PBEsol); by 0.04 eV on average and 0.14 at most with a cutoff of 600 eV and exact projectors (6 holes, in r²SCAN). At the top of a tall species the holes' distance moved one by 0.11 eV. No thicker slab of a metal was tested. No shift of a surface species from a free molecule was checked against measurements, and such a one also has the error of the face's vacuum level. The lines are for this coverage, and include the field of the species in the other cells. In three PBEsol tests outside metals, a quarter of the coverage moved a line by 0.14 to 0.37 eV, or 14 to 27% of the species' change to the vacuum level. A line also depends on its structure: bonds 0.02 Å shorter moved one molecule's Hf 4f by 0.22 eV.", "substrate": {"about": "Its own lines are of a hole in a supercell of 128 atoms of the bulk crystal, at the slab's calculated lattice. The scales' crystals have lattices of their own, so even a pure metal's line can differ a little from the one that sets its scale.", "binding_energy_eV": {"Ti 2p3/2": {"r²SCAN": 454.73, "RPBE": 454.75, "PBEsol": 454.76}, "N 1s": {"r²SCAN": 397.22, "RPBE": 397.22, "PBEsol": 397.43}}, "clean_face's_work_function_eV": {"r²SCAN": 2.71, "RPBE": 2.63, "PBEsol": 2.91}, "work_function_with_the_species_in_r²SCAN_eV": 3.26}, "lines": [{"line": "F 1s", "atom": "F1", "which_is": "F in CF2, bonded to C, and to Ti of the surface", "atoms_like_it_with_itself": 2, "bond_lengths_ang": {"C": [1.45], "surface Ti": [2.41]}, "height_over_the_clean_face's_outermost_heavy_atom_ang": 2.0, "binding_energy_eV": {"r²SCAN": 686.44, "RPBE": 686.28, "PBEsol": 686.34}, "shifts": [{"from": "free CF2's F bonded to C", "eV": {"r²SCAN": -6.34, "RPBE": -6.44, "PBEsol": -6.28}, "initial-state_part_in_r²SCAN_eV": -2.69, "final-state_part_in_r²SCAN_eV": -3.65}], "in_r²SCAN": {"bader_charge_without_and_with_the_hole_e": [-0.68, -0.01], "species'_gain_of_bader_electrons_with_the_hole": 0.56, "correction_for_the_hole's_images_already_included_eV": -0.03}}, {"line": "C 1s", "atom": "C2", "which_is": "C in CF2, bonded to 2 F, and to N and Ti of the surface", "atoms_like_it_with_itself": 1, "bond_lengths_ang": {"F": [1.45, 1.45], "surface N": [1.38], "surface Ti": [2.12]}, "height_over_the_clean_face's_outermost_heavy_atom_ang": 1.3, "binding_energy_eV": {"r²SCAN": 288.11, "RPBE": 287.88, "PBEsol": 288.03}, "shifts": [{"from": "free CF2's C bonded to 2 F", "eV": {"r²SCAN": -7.38, "RPBE": -7.37, "PBEsol": -7.18}, "initial-state_part_in_r²SCAN_eV": -2.4, "final-state_part_in_r²SCAN_eV": -4.98}], "in_r²SCAN": {"bader_charge_without_and_with_the_hole_e": [1.08, 0.26], "species'_gain_of_bader_electrons_with_the_hole": 1.3, "correction_for_the_hole's_images_already_included_eV": 0.0}}, {"line": "Ti 2p3/2", "atom": "Ti3", "which_is": "surface Ti bonded to 5 N, and to F of the species", "atoms_like_it_with_itself": 2, "bond_lengths_ang": {"N": [2.01, 2.02, 2.11, 2.15, 2.24], "species F": [2.41]}, "height_over_the_clean_face's_outermost_heavy_atom_ang": -0.1, "binding_energy_eV": {"r²SCAN": 454.78, "RPBE": 454.79, "PBEsol": 454.79}, "shifts": [{"from": "the substrate's own line", "eV": {"r²SCAN": 0.06, "RPBE": 0.03, "PBEsol": 0.03}, "initial-state_part_in_r²SCAN_eV": 0.17, "final-state_part_in_r²SCAN_eV": -0.11}], "in_r²SCAN": {"bader_charge_without_and_with_the_hole_e": [1.84, 1.46], "correction_for_the_hole's_images_already_included_eV": 0.0}}, {"line": "N 1s", "atom": "N4", "which_is": "surface N bonded to 5 Ti, and to C of the species", "atoms_like_it_with_itself": 1, "bond_lengths_ang": {"Ti": [2.19, 2.21, 2.24, 2.24, 2.29], "species C": [1.38]}, "height_over_the_clean_face's_outermost_heavy_atom_ang": 0.0, "binding_energy_eV": {"r²SCAN": 397.92, "RPBE": 397.85, "PBEsol": 398.07}, "shifts": [{"from": "the substrate's own line", "eV": {"r²SCAN": 0.7, "RPBE": 0.63, "PBEsol": 0.63}, "initial-state_part_in_r²SCAN_eV": 0.22, "final-state_part_in_r²SCAN_eV": 0.48}], "in_r²SCAN": {"bader_charge_without_and_with_the_hole_e": [-1.68, -1.43], "correction_for_the_hole's_images_already_included_eV": 0.0}}, {"line": "Ti 2p3/2", "atom": "Ti5", "which_is": "surface Ti bonded to 5 N, and to C of the species", "atoms_like_it_with_itself": 1, "bond_lengths_ang": {"N": [2.0, 2.05, 2.12, 2.14, 2.29], "species C": [2.12]}, "height_over_the_clean_face's_outermost_heavy_atom_ang": -0.1, "binding_energy_eV": {"r²SCAN": 454.84, "RPBE": 454.82, "PBEsol": 454.79}, "shifts": [{"from": "the substrate's own line", "eV": {"r²SCAN": 0.12, "RPBE": 0.06, "PBEsol": 0.03}, "initial-state_part_in_r²SCAN_eV": 0.04, "final-state_part_in_r²SCAN_eV": 0.08}], "in_r²SCAN": {"bader_charge_without_and_with_the_hole_e": [1.84, 1.46], "correction_for_the_hole's_images_already_included_eV": 0.0}}], "agreement_of_the_functionals": {"shifts_whose_sign_they_agree_on": 3, "shifts_whose_sign_they_disagree_on": 0, "other_shifts_within_0.1_eV_of_zero_in_one_or_more": 2, "their_mean_span": "0.11 eV, or 4% of the shifts' mean size"}, "clean_face's_top_atoms'_binding_energies_in_r²SCAN_eV": ["N bonded to 5 Ti, 0.0 Å deep: 396.83", "Ti bonded to 5 N, 0.2 Å deep: 454.80", "N bonded to 6 Ti, 2.2 Å deep: 397.44", "Ti bonded to 6 N, 2.2 Å deep: 454.55"], "structure": {"about": "In Å, with z along the outward normal. The atoms with lines are numbered, and the rest of the species and the slab's nearest atoms follow.", "cell_ang": [[10.77, 0.0, 0.0], [0.0, 10.77, 0.0], [0.0, 0.0, 19.0]], "atoms": ["F1 0.00 0.00 0.00", "C2 1.21 -0.27 -0.77", "Ti3 -1.10 -0.10 -2.14", "N4 1.08 0.36 -1.99", "Ti5 1.52 -1.88 -2.10", "F 2.22 0.44 0.00", "N 1.93 -3.84 -2.02", "N -3.06 -0.52 -2.01", "N -0.98 -0.10 -4.16", "N 1.50 -1.76 -4.15", "N -1.40 1.99 -2.04", "N -0.58 -2.18 -2.06", "N 3.59 -1.35 -2.06", "Ti 0.66 2.51 -2.19", "Ti 1.09 0.31 -4.21", "Ti 3.28 0.76 -2.14", "Ti -3.04 -0.51 -4.19", "Ti -1.39 1.96 -4.18", "Ti 1.93 -3.83 -4.22", "Ti -3.49 1.57 -2.18", "Ti -0.16 -4.27 -2.18", "Ti 4.01 -3.41 -2.19", "Ti -2.63 -2.60 -2.19", "Ti -0.55 -2.16 -4.18", "Ti 3.56 -1.34 -4.18", "N 2.75 2.81 -2.04", "N 0.68 2.38 -4.17", "N 3.16 0.73 -4.16", "N -3.47 1.56 -4.18", "N -2.63 -2.58 -4.18"]}, "run_times": ["the ground state of a slab in VASP, in PBEsol and then RPBE and then r²SCAN (107 atoms): 2,391 s on 16 vCPUs (AMD EPYC).", "a core hole of a slab in VASP, in PBEsol and then RPBE and then r²SCAN, 5 runs (107 atoms): 2,340 to 7,088 s each on 16 vCPUs (AMD EPYC, Intel Xeon)."]}